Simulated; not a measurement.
{"material": "amorphous Ge₃₅S₆₅", "family": "selector and phase-change alloys", "design": {"base": "Ge", "second": "S", "second_percent": 65, "third": null, "third_percent": 0, "fourth": null, "fourth_percent": 0}, "nominal_atomic_percent": {"Ge": 35.0, "S": 65.0}, "method": "One cell of this glass, which learned potentials quenched from the melt and DFT then relaxed. One cell's values scatter about the glass's. The melts were cooled under a load, which was chosen to bring six trial glasses near their measured densities. So fast a quench leaves more disorder than a real glass has, and the composition may really crystallise or unmix. VASP then calculated the cells in r²SCAN+rVV10 at one k-point, without spin. A cell counts as relaxed if no force is over 0.15 eV/Å. A learned potential proposes how the ions follow a strain or a field, and directions in which it slides are pinned. That can leave one cell's modulus a fifth too high. The moduli are Voigt's averages, an upper bound. Neighbours are counted within 0.4 Å of the sum of their covalent radii but not across four-membered rings, and their means are over the atoms. The mean bond length averages each kind of bond's median. The formation energy is from the elements' crystals and molecules, whose runs had their own cutoff and k-meshes, with no correction. The electrons' responses are plain r²SCAN's. The spectrum is of independent electrons on a finer mesh, with the empty bands raised by HSE06's shift. Tauc's line is fitted where α is 100,000 to 400,000 per cm. The index is at 1550 nm, from that spectrum alone. The index leaves out the defects' absorption, below the Tauc gap or under 0.25 eV in r²SCAN. A nearly gapless cell's index can be a fifth from the others'.", "check_against_measurements": {"summary": "Against measurements on chalcogenide films and glasses, this method's mean error, and its root-mean-square error in a change, were: density 3% low and 4% (32 cases, and 1 with no value); Young's modulus 14% low and 20% (32 cases); index 7% high and 11% (18 cases); dielectric constant κ 4% high and 24% (8 cases, and 2 with no value); Tauc gap 22% low and 29% (27 cases). Over amorphous materials of all sorts, they were 1% high and 2% for 50 bond lengths, and 1% high and 13% for 53 coordination numbers. Between like materials the Tauc gap did no better than predicting no change. There were too few cases to judge dielectric constant κ. No formation energy or thermal conductivity was compared.", "properties": {"density": {"bar": "met", "least_change_taken_as_resolved": "10%"}, "Young's modulus": {"bar": "missed, with an error in a change of 20%, against a bar of 13% and 44% for predicting no change", "least_change_taken_as_resolved": "22%"}, "refractive index": {"bar": "missed, with an error in a change of 11%, against a bar of 3.5% and 22% for predicting no change", "least_change_taken_as_resolved": "13%"}, "mean bond length": {"bar": "missed, with an error in a change of 2.7% among films, against a bar of 2% and 22% for predicting no change", "least_change_taken_as_resolved": "4%"}, "mean coordination number": {"bar": "missed, with an error in a change of 13% (15% among films), against a bar of 10% and 69% for predicting no change", "least_change_taken_as_resolved": "17%"}}, "failed": {"Tauc gap, between like materials": "an error in a change of 29%, against a bar of 9% and 24% for predicting no change"}}, "atoms_in_the_cell": {"Ge": 35, "S": 65}, "density_g_per_cm3": 2.75, "youngs_modulus_gpa": 19.212, "mean_coordination": 2.64, "mean_bond_length_angstrom": 2.239, "formation_energy_ev_per_atom": -0.288, "static_dielectric_constant": 7.098, "refractive_index": 2.125, "tauc_gap_ev": 2.212, "bulk_modulus_gpa": 13.873, "shear_modulus_gpa": 7.569, "electronic_dielectric_constant": 4.558, "hse06_gap_between_levels_at_gamma_ev": 2.301, "failures": [], "structure_from_the_learned_potential": {"cubic_cell_side_angstrom": 13.976, "positions_angstrom": {"Ge": [[6.826, 8.327, 7.861], [9.694, 13.798, 6.259], [0.296, 11.023, 12.38], [12.088, 1.099, 2.324], [8.822, 11.444, 12.587], [3.937, 5.066, 7.478], [6.308, 2.803, 11.834], [10.376, 9.011, 2.987], [2.544, 11.323, 3.326], [3.937, 2.643, 5.819], [12.77, 12.559, 7.712], [3.398, 8.677, 7.951], [6.273, 0.031, 5.702], [8.801, 10.672, 6.604], [11.557, 2.608, 5.3], [7.12, 5.82, 13.147], [1.421, 13.267, 9.542], [8.502, 8.515, 0.812], [11.882, 13.447, 13.162], [1.194, 7.138, 2.421], [1.088, 8.12, 10.789], [10.038, 3.833, 11.961], [1.957, 8.393, 13.864], [6.583, 5.536, 9.762], [5.178, 10.39, 5.403], [6.859, 13.479, 12.823], [12.577, 6.96, 4.568], [11.819, 12.033, 4.142], [13.806, 3.993, 3.139], [0.544, 1.843, 11.667], [3.731, 0.137, 3.506], [13.027, 4.906, 10.751], [3.694, 0.272, 11.868], [11.519, 5.114, 7.652], [12.717, 7.964, 8.095]], "S": [[10.497, 2.234, 3.419], [13.312, 6.084, 6.535], [7.661, 3.625, 10.219], [7.74, 1.552, 12.964], [1.725, 9.526, 9.218], [10.619, 12.42, 11.655], [5.418, 4.315, 5.987], [6.368, 8.512, 5.69], [6.002, 0.159, 3.522], [7.982, 12.376, 0.429], [12.683, 11.073, 5.914], [5.152, 8.775, 9.265], [8.435, 9.574, 8.633], [1.083, 12.802, 7.447], [9.216, 9.287, 12.784], [12.384, 1.412, 12.131], [2.766, 13.158, 1.822], [3.146, 7.976, 1.714], [12.325, 3.588, 9.063], [1.123, 1.491, 9.579], [11.581, 0.908, 6.787], [2.918, 12.848, 5.079], [4.883, 10.605, 3.286], [12.125, 5.457, 3.002], [2.28, 10.536, 13.261], [6.464, 11.908, 6.576], [2.92, 6.899, 6.733], [1.77, 5.018, 2.836], [13.557, 2.555, 1.453], [10.655, 0.182, 0.901], [10.697, 8.061, 5.006], [4.652, 0.877, 6.969], [13.711, 12.209, 10.582], [13.445, 12.175, 0.109], [13.732, 2.99, 5.132], [5.357, 4.434, 13.026], [7.38, 6.15, 7.807], [7.242, 7.019, 11.26], [13.298, 9.058, 11.795], [10.353, 7.43, 1.414], [4.384, 5.154, 9.661], [7.271, 12.117, 11.105], [3.165, 2.299, 3.772], [0.221, 6.467, 9.529], [1.947, 0.937, 13.097], [8.921, 4.744, 13.796], [3.356, 12.611, 10.381], [4.792, 1.751, 10.616], [3.24, 10.339, 6.514], [11.888, 10.543, 2.476], [8.038, 1.284, 6.274], [0.727, 4.051, 11.936], [4.809, 13.423, 13.576], [6.613, 7.339, 0.73], [13.962, 7.647, 0.62], [2.618, 7.207, 12.087], [10.699, 6.902, 8.566], [11.435, 5.709, 11.998], [10.203, 4.185, 6.161], [2.378, 3.514, 7.151], [9.607, 12.401, 7.925], [9.721, 12.807, 4.254], [0.38, 8.241, 4.183], [8.318, 9.807, 2.628], [13.266, 13.638, 3.536]]}}, "structure_relaxed_by_dft": {"cubic_cell_side_angstrom": 14.083, "positions_angstrom": {"Ge": [[6.863, 8.364, 7.853], [9.741, 13.878, 6.321], [0.3, 11.077, 12.515], [12.148, 1.148, 2.364], [8.91, 11.574, 12.71], [3.957, 5.078, 7.572], [6.395, 2.836, 11.878], [10.458, 9.121, 3.022], [2.519, 11.391, 3.245], [3.911, 2.611, 5.933], [12.931, 12.693, 7.758], [3.447, 8.729, 7.992], [6.255, 14.071, 5.758], [8.841, 10.721, 6.595], [11.578, 2.631, 5.359], [7.263, 5.893, 13.164], [1.462, 13.293, 9.693], [8.609, 8.612, 0.81], [11.991, 13.562, 13.285], [1.164, 7.181, 2.458], [1.133, 8.184, 10.868], [10.164, 3.902, 11.968], [1.94, 8.427, 13.993], [6.657, 5.573, 9.783], [5.181, 10.462, 5.404], [6.913, 13.597, 12.922], [12.659, 7.069, 4.619], [11.905, 12.166, 4.178], [13.85, 4.048, 3.243], [0.554, 1.836, 11.731], [3.694, 0.124, 3.558], [13.213, 4.941, 10.736], [3.736, 0.309, 12.019], [11.624, 5.164, 7.68], [12.837, 8.022, 8.156]], "S": [[10.537, 2.268, 3.456], [13.41, 6.156, 6.575], [7.726, 3.639, 10.228], [7.821, 1.566, 13.007], [1.787, 9.597, 9.301], [10.659, 12.634, 11.763], [5.432, 4.26, 6.108], [6.381, 8.572, 5.688], [5.98, 0.177, 3.583], [8.041, 12.505, 0.44], [12.879, 11.235, 5.915], [5.212, 8.8, 9.301], [8.478, 9.617, 8.623], [1.152, 12.733, 7.605], [9.42, 9.438, 12.938], [12.516, 1.462, 12.319], [2.755, 13.309, 1.813], [3.133, 7.981, 1.736], [12.508, 3.625, 9.05], [1.099, 1.405, 9.641], [11.607, 0.94, 6.848], [2.85, 12.879, 5.058], [4.912, 10.665, 3.28], [12.178, 5.528, 3.089], [2.283, 10.583, 13.408], [6.475, 11.968, 6.603], [2.958, 6.924, 6.801], [1.719, 5.07, 2.966], [13.619, 2.632, 1.53], [10.751, 0.216, 0.909], [10.778, 8.19, 5.061], [4.608, 0.799, 7.033], [13.827, 12.309, 10.747], [13.518, 12.23, 0.123], [13.764, 3.017, 5.227], [5.492, 4.504, 13.065], [7.415, 6.176, 7.801], [7.387, 7.063, 11.259], [13.438, 9.098, 11.894], [10.454, 7.526, 1.452], [4.447, 5.214, 9.751], [7.328, 12.194, 11.226], [3.118, 2.286, 3.889], [0.302, 6.533, 9.558], [1.947, 0.958, 13.2], [9.095, 4.877, 13.818], [3.405, 12.708, 10.573], [4.812, 1.777, 10.726], [3.259, 10.404, 6.559], [11.969, 10.668, 2.514], [8.041, 1.224, 6.353], [0.786, 4.055, 11.933], [4.871, 13.584, 13.734], [6.735, 7.412, 0.651], [14.045, 7.67, 0.633], [2.623, 7.244, 12.209], [10.813, 6.951, 8.62], [11.603, 5.737, 11.987], [10.259, 4.238, 6.224], [2.375, 3.531, 7.275], [9.676, 12.425, 7.945], [9.793, 12.909, 4.298], [0.346, 8.353, 4.19], [8.384, 9.892, 2.641], [13.338, 13.795, 3.573]]}}, "run_times": ["melt and quench on a learned NEP in LAMMPS, and an anneal on PET-MAD-S 1.6, 6 runs (100 atoms): 862 to 2,202 s each on 4 vCPUs (AMD EPYC, Intel Xeon).", "r²SCAN+rVV10 relaxation in VASP, 6 runs (100 atoms): 244 to 1,373 s each on 16 vCPUs (AMD EPYC, Intel Xeon).", "r²SCAN response to a field in VASP, 4 runs (100 atoms): 1,299 to 2,143 s each on 16 vCPUs (AMD EPYC, Intel Xeon).", "r²SCAN+rVV10 force constants in VASP, 4 runs (100 atoms): 427 to 1,240 s each on 16 vCPUs (AMD EPYC, Intel Xeon).", "r²SCAN+rVV10 elastic constants in VASP, 6 runs (100 atoms): 688 to 1,077 s each on 16 vCPUs (AMD EPYC, Intel Xeon).", "HSE06 levels in VASP, 4 runs (100 atoms): 141 to 526 s each on 16 vCPUs (AMD EPYC, Intel Xeon).", "r²SCAN optical spectrum in VASP, 4 runs (100 atoms): 365 to 1,320 s each on 16 vCPUs (AMD EPYC, Intel Xeon)."]}